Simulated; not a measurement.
{"formula": "Ba2PdTiO6", "space_group": "Fm-3m", "property": "band gap under pressure", "method": {"name": "r²SCAN, from cells of slightly less and more volume with the shape and atoms relaxed, at 0 K", "program": "dft", "known_error": "In our tests of r²SCAN on nine mostly stiff crystals without moments, the gap's dE/d ln V was on average 1.0 eV from the measured one and its dE/dP 7 meV per GPa, though a soft crystal's error per GPa can be many times that."}, "caution": "The crystal's structure or ground state is in some doubt; see the notes after the results.", "values": {"gap_slope_with_pressure_meV_per_GPa": 19.0, "gap_slope_with_log_volume_eV": -3.23, "least_direct_gap_slope_with_log_volume_eV": -3.25, "hydrostatic_bulk_modulus_GPa": 170}, "structure": {"cell": {"a": 8.004}, "sites": [["Ba", "8c", 0.25, 0.25, 0.25], ["Pd", "4a", 0, 0, 0], ["Ti", "4b", 0.5, 0.5, 0.5], ["O", "24e", 0.2534, 0, 0]], "relaxed_in": "r²SCAN", "starting_structure": "a calculated one from the Alexandria database"}, "ground_state": {"method": "r²SCAN", "program": "dft", "energy_above_hull_meV_per_atom": 41, "band_gap_eV": 0.87, "magnetic_order": "none"}, "notes_on_the_results": {"notes": ["With 2% less and more volume (steps of 0.02 in ln V), and the shape and atoms relaxed, the pressure changes by +3.56 and −3.24 GPa, which is a bulk modulus of 170 GPa.", "The r²SCAN gap changes by +65 meV when squeezed and by −64 meV when stretched, so dE/d ln V is −3.23 eV and dE/dP is 19.0 meV per GPa.", "The least direct gap changes by +65 meV when squeezed and by −65 meV when stretched, so its dE/d ln V is −3.25 eV and its dE/dP is 19.1 meV per GPa.", "The remaining notes are on the crystal's structure and ground state.", "In our tests on compounds of Rh, Ir, Pd, Pt or Au with oxygen or a halogen, so narrow a gap in r²SCAN was typically 45 to 65% narrower than HSE06's, which may itself be too wide."]}, "run_times": {"this_property": ["r²SCAN relaxation in a fixed cell, 3 runs (10 atoms, 7×7×7 k-mesh): from 8 s (1 step) to 15 s (3 steps) on 4 vCPUs (AMD EPYC), summing to 37 s.", "r²SCAN single point with band energies, 3 runs (10 atoms, 6×6×6 k-mesh, bands at 23 k-points): 9 s each on 4 vCPUs (AMD EPYC), summing to 27 s.", "Together these used 4.3 vCPU-minutes."]}}